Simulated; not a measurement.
{"formula": "Mg2NbRh2", "space_group": "Cmmm", "property": "electric field gradients and quadrupole couplings", "method": {"name": "r²SCAN", "program": "dft", "known_error": "In our tests on 74 crystals, 83 quadrupole couplings of various elements lay typically 10% from the measured ones, and within 25% four times in five, though small ones can be far off."}, "notes": ["The gradients are for atoms at rest. Vzz is the tensor's principal value of largest size. A coupling is the size of eQVzz/h, for the isotope's tabulated quadrupole moment Q (Stone, IAEA, INDC(NDS)-0833, 2021)."], "caution": "Some of these results are doubtful; see the notes after them.", "structure": {"cell": {"a": 3.031, "b": 19.268, "c": 3.001}, "sites": [["Mg", "4i", 0, 0.1745, 0], ["Nb", "2a", 0, 0, 0], ["Rh", "4j", 0, 0.4129, 0.5]], "relaxed_in": "r²SCAN", "starting_structure": "a calculated one from the Alexandria database"}, "values": {"sites": {"Mg": {"Vzz_1e21_V_per_m2": 0.63, "asymmetry": 0.8, "isotope": "25Mg", "quadrupole_coupling_size_MHz": 3.04, "highest_NQR_line_MHz": 0.83}, "Nb": {"Vzz_1e21_V_per_m2": 0.92, "asymmetry": 0.3, "Vzz_axis": "along b", "isotope": "93Nb", "quadrupole_coupling_size_MHz": 7.14, "highest_NQR_line_MHz": 1.18}, "Rh": {"Vzz_1e21_V_per_m2": 0.88, "asymmetry": 0.5}}}, "ground_state": {"method": "r²SCAN", "program": "dft", "energy_above_hull_meV_per_atom": 95, "magnetic_order": "none"}, "notes_on_the_results": {"notes": ["At Nb, a coarser mesh of k-points changes the gradient by 7%.", "By Löwdin's projections, Nb's d orbitals hold 4.19 electrons, and dxy + dx²−y² − (dxz + dyz)/2 − dz² is +0.17, with z along the axis of Vzz. These counts move charge from anions to cations, so they compare only between sites with like neighbours, and to about 0.03 electron. A positive imbalance makes Vzz more positive, but uneven p orbitals, which aren't counted, often outweigh it.", "At Mg and Rh, a coarser mesh of k-points may change the gradient by up to a quarter, or by 0.04 × 10²¹ V/m² where it is small."]}, "run_times": {"this_property": ["r²SCAN single point with electric field gradients (5 atoms, 4,788 k-points): 11 s on 16 vCPUs (AMD EPYC).", "r²SCAN single point with electric field gradients (5 atoms, 2,112 k-points): 38 s on 4 vCPUs (Intel Xeon).", "r²SCAN single point (5 atoms, 1,040 k-points): 38 s on 4 vCPUs (Intel Xeon).", "Together these used 8.0 vCPU-minutes."]}}